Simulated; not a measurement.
{"material": "amorphous Ge₃₃Ti₂₇Si₂₄Ta₁₆ oxide", "family": "optical oxide films and glasses", "design": {"base": "Ge", "second": "Ti", "second_percent": 27, "third": "Si", "third_percent": 24, "fourth": "Ta", "fourth_percent": 16}, "nominal_atomic_percent": {"Ge": 10.71, "O": 67.53, "Si": 7.79, "Ta": 5.19, "Ti": 8.77}, "method": "One cell of this glass, which learned potentials quenched from the melt and DFT then relaxed. One cell's values scatter about the glass's. Springs kept the hot anions from pairing. So fast a quench leaves more disorder than a real glass has, and the composition may really crystallise or unmix. VASP then calculated the cells in r²SCAN+rVV10 at one k-point, without spin. A cell counts as relaxed if no force is over 0.15 eV/Å. A learned potential proposes how the ions follow a strain or a field, and directions in which it slides are pinned. That can leave one cell's modulus a fifth too high. The moduli are Voigt's averages, an upper bound. Neighbours are counted within 1.32 times the cation's usual distance to its three nearest anions, and their means are over the cations. The mean bond length averages each kind of bond's median. The formation energy is from the elements' crystals and molecules, whose runs had their own cutoff and k-meshes, with no correction. The electrons' responses are plain r²SCAN's. The spectrum is of independent electrons on a finer mesh, with the empty bands raised by HSE06's shift. Tauc's line is fitted where α is 30,000 to 200,000 per cm, and no gap is given where it ends well below the cells' lowest transitions. The index is at 633 nm, from ε∞ in a finite field, with that spectrum's dispersion.", "check_against_measurements": {"summary": "Against measurements on dense films and bulk glasses of oxides and oxynitrides, this method's mean error, and its root-mean-square error in a change, were: density 1% low and 5% (45 cases); Young's modulus 18% low and 21% (29 cases); index 1% high and 3% (34 cases); dielectric constant κ 3% low and 37% (76 cases); Tauc gap 13% low and 23% (31 cases, and 1 with no value). Over amorphous materials of all sorts, they were 1% high and 2% for 50 bond lengths, and 1% high and 13% for 53 coordination numbers. No formation energy or thermal conductivity was compared.", "properties": {"density": {"bar": "met", "least_change_taken_as_resolved": "12%"}, "Young's modulus": {"bar": "missed, with an error in a change of 21% (23% among films), against a bar of 11% and 64% for predicting no change", "least_change_taken_as_resolved": "26%"}, "refractive index": {"bar": "missed, with an error in a change of 4.1% among films, against a bar of 3.5% and 19% for predicting no change", "least_change_taken_as_resolved": "7%"}, "dielectric constant κ": {"bar": "missed, with an error in a change of 37% (45% among films), against a bar of 15% and 90% for predicting no change", "least_change_taken_as_resolved": "57%"}, "Tauc gap": {"bar": "missed, with an error in a change of 23%, against a bar of 9% and 39% for predicting no change", "least_change_taken_as_resolved": "26%"}, "mean bond length": {"bar": "missed, with an error in a change of 2.7% among films, against a bar of 2% and 22% for predicting no change", "least_change_taken_as_resolved": "4%"}, "mean coordination number": {"bar": "missed, with an error in a change of 13% (15% among films), against a bar of 10% and 69% for predicting no change", "least_change_taken_as_resolved": "17%"}}}, "atoms_in_the_cell": {"Ge": 11, "O": 66, "Si": 8, "Ta": 4, "Ti": 9}, "density_g_per_cm3": 3.554, "youngs_modulus_gpa": 55.589, "mean_coordination": 4.375, "mean_bond_length_angstrom": 1.776, "formation_energy_ev_per_atom": -2.609, "static_dielectric_constant": 7.192, "refractive_index": 1.749, "tauc_gap_ev": 5.132, "bulk_modulus_gpa": 34.208, "shear_modulus_gpa": 22.612, "electronic_dielectric_constant": 2.969, "hse06_gap_between_levels_at_gamma_ev": 4.826, "failures": [], "structure_from_the_learned_potential": {"cubic_cell_side_angstrom": 11.522, "positions_angstrom": {"Ge": [[6.354, 8.939, 1.09], [7.077, 7.06, 10.287], [9.133, 6.658, 7.867], [4.074, 10.278, 11.073], [2.694, 7.012, 6.175], [4.774, 5.919, 1.501], [5.145, 2.816, 0.768], [2.546, 1.618, 11.244], [2.576, 2.181, 3.676], [1.556, 9.483, 5.321], [8.371, 10.897, 2.15]], "O": [[7.783, 5.8, 11.254], [3.405, 2.644, 0.824], [7.916, 7.434, 8.815], [0.39, 8.156, 5.324], [5.833, 1.934, 10.963], [2.883, 9.228, 1.804], [7.383, 5.139, 2.337], [4.723, 2.36, 7.855], [9.721, 5.07, 1.33], [0.608, 9.089, 1.2], [6.927, 5.798, 5.022], [5.338, 4.555, 0.555], [3.434, 4.407, 8.826], [6.458, 3.562, 4.298], [7.182, 8.611, 11.108], [5.993, 0.226, 7.324], [5.766, 2.101, 2.252], [8.318, 0.246, 6.157], [6.204, 0.996, 4.731], [0.819, 6.457, 2.1], [3.456, 1.793, 9.743], [2.052, 3.691, 2.969], [9.835, 10.007, 1.895], [0.919, 1.985, 10.997], [7.244, 9.566, 2.442], [3.019, 8.533, 5.337], [7.976, 3.252, 0.459], [1.94, 2.449, 7.683], [1.671, 7.196, 7.604], [11.222, 4.596, 3.979], [5.258, 10.263, 0.8], [3.164, 6.35, 1.028], [9.764, 1.395, 10.678], [4.78, 10.932, 9.63], [1.668, 1.706, 5.068], [8.96, 4.02, 5.09], [1.627, 10.463, 6.773], [0.654, 0.035, 9.166], [10.579, 10.195, 10.858], [7.21, 2.517, 6.652], [10.584, 1.956, 4.768], [3.295, 8.748, 10.813], [5.682, 7.386, 1.458], [1.213, 10.382, 3.862], [4.18, 6.578, 6.935], [4.935, 5.444, 3.184], [5.464, 6.589, 9.779], [1.084, 7.514, 10.573], [9.834, 7.309, 3.409], [11.3, 9.314, 8.157], [9.264, 7.51, 6.362], [11.089, 0.393, 6.832], [7.379, 1.148, 9.358], [7.838, 0.262, 0.75], [8.675, 5.013, 7.527], [2.674, 0.787, 2.65], [10.014, 10.016, 4.866], [10.632, 6.591, 8.738], [0.378, 0.117, 1.145], [4.129, 2.524, 4.335], [11.331, 3.622, 6.417], [6.053, 4.79, 7.551], [8.715, 0.432, 3.469], [2.165, 5.864, 4.953], [2.807, 11.392, 0.148], [10.065, 7.762, 0.553]], "Si": [[10.574, 9.309, 0.651], [0.354, 10.795, 7.782], [10.473, 3.573, 5.018], [6.459, 5.089, 3.654], [5.625, 2.221, 3.86], [8.17, 4.781, 0.93], [6.892, 0.981, 6.213], [3.288, 2.843, 8.451]], "Ta": [[1.713, 10.762, 2.073], [7.452, 4.351, 6.268], [2.136, 7.892, 0.583], [5.547, 1.028, 9.006]], "Ti": [[4.749, 5.641, 8.359], [0.464, 7.737, 8.811], [9.677, 0.27, 5.015], [10.141, 8.234, 4.969], [11.279, 0.464, 10.787], [1.308, 5.233, 3.497], [10.469, 6.6, 1.889], [7.991, 1.611, 11.089], [0.632, 1.999, 6.477]]}}, "structure_relaxed_by_dft": {"cubic_cell_side_angstrom": 11.475, "positions_angstrom": {"Ge": [[6.304, 8.918, 1.138], [7.052, 7.065, 10.266], [9.085, 6.636, 7.836], [4.031, 10.193, 11.04], [2.709, 6.986, 6.143], [4.764, 5.875, 1.474], [5.174, 2.795, 0.757], [2.539, 1.61, 11.223], [2.58, 2.177, 3.635], [1.536, 9.45, 5.289], [8.329, 10.877, 2.164]], "O": [[7.773, 5.792, 11.208], [3.429, 2.616, 0.851], [7.894, 7.45, 8.791], [0.373, 8.109, 5.273], [5.811, 1.899, 10.889], [2.843, 9.154, 1.81], [7.361, 5.114, 2.331], [4.724, 2.346, 7.829], [9.701, 5.016, 1.317], [0.579, 9.074, 1.163], [6.861, 5.776, 5.021], [5.349, 4.531, 0.506], [3.426, 4.394, 8.821], [6.467, 3.526, 4.288], [7.137, 8.613, 11.1], [5.954, 0.18, 7.29], [5.8, 2.062, 2.231], [8.305, 0.22, 6.142], [6.182, 0.95, 4.708], [0.831, 6.487, 2.068], [3.441, 1.763, 9.709], [2.047, 3.683, 2.919], [9.783, 9.971, 1.913], [0.915, 2.007, 10.97], [7.194, 9.559, 2.493], [3.008, 8.502, 5.28], [7.896, 3.232, 0.445], [1.945, 2.434, 7.662], [1.688, 7.188, 7.57], [11.2, 4.607, 3.93], [5.19, 10.232, 0.85], [3.144, 6.266, 1.016], [9.743, 1.459, 10.595], [4.757, 10.85, 9.61], [1.672, 1.736, 5.042], [8.939, 4.059, 5.079], [1.631, 10.425, 6.746], [0.67, 0.044, 9.135], [10.476, 10.194, 10.806], [7.182, 2.48, 6.623], [10.552, 1.98, 4.742], [3.269, 8.658, 10.779], [5.676, 7.346, 1.525], [1.169, 10.362, 3.844], [4.2, 6.559, 6.903], [4.897, 5.351, 3.152], [5.432, 6.585, 9.784], [1.04, 7.468, 10.536], [9.775, 7.265, 3.374], [11.241, 9.276, 8.115], [9.214, 7.481, 6.324], [11.044, 0.405, 6.797], [7.379, 1.106, 9.298], [7.815, 0.247, 0.726], [8.631, 4.984, 7.524], [2.666, 0.766, 2.632], [9.991, 9.988, 4.826], [10.598, 6.545, 8.684], [0.336, 0.148, 1.144], [4.137, 2.522, 4.285], [11.319, 3.653, 6.379], [6.033, 4.766, 7.568], [8.682, 0.491, 3.457], [2.171, 5.817, 4.934], [2.749, 11.317, 0.142], [9.974, 7.738, 0.541]], "Si": [[10.489, 9.287, 0.639], [0.354, 10.756, 7.753], [10.447, 3.597, 4.986], [6.427, 5.056, 3.643], [5.636, 2.186, 3.835], [8.141, 4.753, 0.921], [6.864, 0.938, 6.195], [3.293, 2.83, 8.433]], "Ta": [[1.675, 10.708, 2.044], [7.404, 4.323, 6.251], [2.084, 7.809, 0.612], [5.527, 0.992, 8.98]], "Ti": [[4.732, 5.635, 8.358], [0.464, 7.702, 8.777], [9.655, 0.288, 4.999], [10.077, 8.201, 4.922], [11.228, 0.485, 10.743], [1.334, 5.235, 3.45], [10.422, 6.569, 1.855], [7.975, 1.592, 11.011], [0.64, 2.017, 6.456]]}}, "run_times": ["melt and quench on the learned potential PET-MAD-S 1.6 (with VASP's single points, to correct its pressure), 6 runs (98 to 102 atoms): 4,420 to 6,278 s each on 4 vCPUs (Intel Xeon).", "r²SCAN+rVV10 relaxation in VASP, 6 runs (98 to 102 atoms): 1,030 to 11,069 s each on 16 vCPUs (AMD EPYC, Intel Xeon).", "r²SCAN response to a field in VASP, 4 runs (98 to 102 atoms): 1,526 to 3,514 s each on 16 vCPUs (AMD EPYC, Intel Xeon).", "r²SCAN+rVV10 force constants in VASP, 4 runs (98 to 102 atoms): 1,141 to 1,921 s each on 16 vCPUs (AMD EPYC, Intel Xeon).", "r²SCAN+rVV10 elastic constants in VASP, 6 runs (98 to 102 atoms): 1,865 to 3,988 s each on 16 vCPUs (AMD EPYC, Intel Xeon).", "HSE06 levels in VASP, 4 runs (98 to 102 atoms): 256 to 348 s each on 16 vCPUs (AMD EPYC, Intel Xeon).", "r²SCAN optical spectrum in VASP, 4 runs (98 to 102 atoms): 557 to 1,030 s each on 16 vCPUs (AMD EPYC, Intel Xeon).", "r²SCAN response to a field in VASP (again, by damped steps, as the Born charges had missed their sum rule), 2 runs (98 atoms): 2,038 to 3,858 s each on 16 vCPUs (Intel Xeon)."]}